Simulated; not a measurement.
{"title": "A matched pair for the selective deposition of Ru: Ru(EtCp)₂, with SiMe₃(NMe₂) as the inhibitor, on Ru(0001) and on fluorinated Al₂O₃", "precursor": "Ru(EtCp)₂ [bis(ethylcyclopentadienyl)ruthenium]", "inhibitor": "SiMe₃(NMe₂) [(dimethylamino)trimethylsilane]", "co-reactant": "H₂ [hydrogen]", "series": ["Selective deposition: Ru(EtCp)₂ [bis(ethylcyclopentadienyl)ruthenium], after SiMe₃(NMe₂) [(dimethylamino)trimethylsilane], on two surfaces. The first is bare Ru(0001), and the second is each member in turn"], "method": "Plane-wave PAW DFT, on periodic slabs. Learned potentials quenched any glass and proposed the poses and paths, and r²SCAN+rVV10 refined the lowest, so it gives the structures, bond lengths and charges. The other functionals' energies are single points on those structures, with hybrids only where the slab has a gap. A lower pose or path may exist, and only a few sorts of first reaction were searched. On a layer those were up to three sorts at what is left of the surface, and one attack on the inhibitor.", "known_errors": "Such calculations failed our test of whether they predict a measured selectivity. A kinetic rule, which we fixed beforehand, turned their energies into a call of growth on one surface, on the other, or with no selectivity. It was right for 22 of 50 published cases (44%), where always saying “no selectivity” is right for 25. Of the 25 selective cases it got 6 and had 3 backwards, and it called 9 of the other 25 selective. Where all the functionals agreed it was right for 19 of 38. On 24 further cases it got 11, as does that same guess. This tests the slabs, the energies and that rule together, and says nothing of any one energy's accuracy. The simpler comparisons of rates that are given here weren't tested themselves, and neither they nor the methods' agreement should be read as a forecast of whether or where a film grows. Each surface is one small, ideal patch, which is taken to stay as it is. A rate is that of the most reactive site that was found, however scarce, so a face with few such sites can seem as reactive as one with many. Steps, grain boundaries, dirt, later reactions, the precursor's decomposition in the gas and the growth of nuclei are left out, so a ratio of first steps' rates isn't a film's selectivity. This method's transition states missed our check against measurements: r²SCAN+rVV10 put 18 of 19, mostly of small molecules on silicon and metals, lower against the gas than experiments do, and was off by 0.38 eV on average (76% of their mean size, or 3.7 decades in a rate at 250 °C), and rev-vdW-DF2 by 0.30 eV (59%). A second check judged r²SCAN+rVV10's mean errors by pass marks that we fixed beforehand. Its measurements are mostly of small molecules, and its desorptions mostly of weakly bound ones, near 200 K. The 55 free-energy barriers to desorption from metals were 22% off, mostly too high, which passes, but is no better than guessing one value for all (rev-vdW-DF2 was 30% off, mostly too low, and misses). Without Au and Ag r²SCAN+rVV10's error is 32%, which would miss. The 31 on bare oxides and graphite were 18% off, which passes (rev-vdW-DF2 was 29% off, and misses). The 20 prefactors of desorption were 1.5 decades off, mostly too high, which only just passes, but is no better than guessing one value for all. The 16 free-energy barriers to a first reaction on metals were 26% off, mostly too low, which misses (rev-vdW-DF2 was 26% off, mostly too low, and misses). The 14 free-energy barriers to a layer's decomposition on metals were 51% off, mostly too high, which misses, and is no better than guessing one value for all (rev-vdW-DF2 was 50% off, and misses). The worst was four times too high, in a perfect layer that left its fragments no free site, and 3 more layers gave no value. The 10 chances that a precursor reacts at a collision were 4.2 decades off, too high in 8, which misses, and is no better than guessing one value for all (rev-vdW-DF2 was 4.0 decades off, too high in 8, and misses). About half of those references are our estimates from the dose that saturates a face, whereas the calculation is for its best site. The 12 chances that H₂ or CH₄ reacts at a collision with a metal were 1.6 decades off, too high in 12, which passes (rev-vdW-DF2 was 1.0 decades off, too high in 10, and passes). The 43 full layers' densities were 27% off, which misses. On metals the outcome was right for 42 of 43 molecules that react on heating, and 18 of 27 that leave whole, which misses. Another 5 of its slowest cases hadn't ended. No rate was checked for a precursor of Mo, Ru or Hf, on a native oxide, or for any precursor on a layer. The fluorinated Al₂O₃ slab isn't in its lowest form. The values here count from the slab as it was prepared, unless they say otherwise.", "definitions": "Energies are electronic ones, in eV, with no zero-point term. A binding energy, a top and a reaction energy count from the surface and the molecule apart, and are negative where they lie lower. A reaction's top is its highest saddle, or what stands in for one, and its products may lie higher still. Its barrier is that top above the whole molecule's bound state, as it's given. No barrier was searched between that state and the gas or a path's start, so the desorption barrier is taken as the binding's size. A reaction's values are those of the site where its path was followed, and its product may lie lower at another. A table of the fastest reaction's rates takes each method's own fastest at each temperature. But on a layer each reaction's way in from the gas was followed too, and gives the top where it's the harder step. A layer's loss counts from the intact layer, with any co-reactant apart. It's that of one of the better-held molecules, so a weaker one may go sooner, and the last ones later. A method that has no value for it is given r²SCAN+rVV10's in the fates. Those and the uptakes are a freshly dosed layer's, before any co-reactant. A star marks what is bound to the surface, and ·H a molecule or ligand that has taken up a hydrogen.", "rates": {"about": "Rates are by transition-state theory, from each named method's energies on r²SCAN+rVV10's structures, with a value for each temperature. The spread is the range of the methods' logarithms. rev-vdW-DF2 and optB88-vdW are close kin, so their agreement shows little. Gases are ideal, with their translation, rigid rotation, symmetry number and spin. Calculated vibrations are r²SCAN+rVV10's harmonic ones, of the whole molecule and of the surface's light atoms that it engages. A small imaginary one counts as real, and any under 50 cm⁻¹ is raised to that. Estimated vibrations come from a rule of ours, which turns a gas's rigid motions into soft vibrations and is fitted to calculated ones, so their prefactors are only typical ones. On 919 calculated states, most of them outside that fit, it misses the free energy's thermal part by 12% on average (about 13-fold in a rate at 280 °C), and by far more with bulky ligands, so it's shifted to match a like calculated state where there is one. For a bulky precursor that is bonded or reacting on an insulator's layer, that shift instead comes from fits of ours to how tightly its structure is held, made on about 4,000 calculated states. With each face left out in turn, they miss those states' thermal part by 5% on average (about threefold in a rate at 250 °C). They're less sure in the most crowded states, and at a top that is no saddle. On a conductor's layer the same fits are used, and are less sure, since they were made on insulators. They're corrected there by half of their mean miss on the clean face, for that precursor or else for others. Every site is taken to cover 0.2 nm², to match the calculated one, to ignore its neighbours and to trap each molecule that strikes it while it's empty. Desorption follows from that by detailed balance. “At once” marks a constant over kT/h, about 10¹³ s⁻¹, where this theory fails and no spread is given. A reaction's rate is how fast an unreacted site is converted for good, if that were its only reaction. A product can fall back until its by-product leaves, or until a further step uses it up, which is assumed to take a second. Only the time that a site spends unreacted is counted, so a rate can exceed that step's. A layer's group that leaves as a molecule counts as lost only once it's in the gas. An H atom that splits off an arriving molecule on a metal is assumed not to return. The rate includes the wait for a molecule, so it can't exceed the collisions, and methods that all reach that limit may still differ on the barrier. Tunnelling, other conformers and a weakly bound molecule's free gliding are left out, so the spread isn't the whole error. These are single steps on an ideal face, and not rates of growth.", "celsius": [150, 250, 350], "pressures_Pa": {"precursor": 10, "inhibitor": 100, "co-reactant": 100}}, "surfaces": {"Ru(0001)": {"is": "bare Ru(0001)", "work_function_eV": {"r²SCAN+rVV10": 5.15}}, "fluorinated Al₂O₃": {"is": "amorphous Al₂O₃ with 7.2 F per nm²", "note": "This is one patch of 1.1 nm² of one glass, whose sites differ from each other and from other patches'.", "slab's_band_edges_from_the_vacuum_eV": {"r²SCAN+rVV10": {"highest_filled": -8.38, "lowest_empty": -3.87}, "HSE06-D3(BJ)": {"highest_filled": -9.28, "lowest_empty": -3.71}}}}, "precursor_on_the_clean_surfaces": {"Ru(0001)": {"cell": "1.01 nm², 64 atoms before the gas, 3×3 k-points and 510 eV", "doubts": ["Some of these results are doubtful; see the notes after them."], "whole_molecule": {"held_by": "3 bonds between its Ru and the face's Ru and 5 bonds between its C and the face's Ru", "shortest_distances_Å": {"its Ru to the face's Ru": 2.56, "its C to the face's Ru": 2.14}, "its_most_stretched_bond": "Ru–C, by 114%", "bader_charge_of_the_bound_molecule_e": -0.38, "binding_energy_eV": {"r²SCAN+rVV10": -3.15, "rev-vdW-DF2": -2.7, "optB88-vdW": -2.62, "spread": "0.53 eV (17%)"}, "vibrations": "calculated", "desorption": {"log10_prefactor_per_second_at_250_C": 18.1, "log10_rate_constant_per_second": {"r²SCAN+rVV10": [-20.3, -13.0, -8.0], "rev-vdW-DF2": [-15.0, -8.6, -4.3], "optB88-vdW": [-14.0, -7.9, -3.7], "spread": [6.3, 5.1, 4.3]}}}, "fastest_reaction_by_r²SCAN+rVV10_at_250_C": {"equation": "Ru(EtCp)₂ → C₁₄H₁₇Ru* + H*, by C–H scission", "doubts": ["Its top is the highest structure on the lowest way through all that DFT's search calculated, and may be no true saddle.", "Some of these results are doubtful; see the notes after them."], "sort": "scission of one of its C–H bonds", "lengths_at_its_top_Å": {"C–H, parting": 1.44}, "bader_charge_of_the_gas's_atoms_at_its_end_e": -0.59, "barrier_eV": {"r²SCAN+rVV10": 0.21, "rev-vdW-DF2": 0.18, "optB88-vdW": 0.22, "spread": "0.04 eV (19%)"}, "reaction_energy_eV": {"r²SCAN+rVV10": -3.94, "rev-vdW-DF2": -3.44, "optB88-vdW": -3.31, "spread": "0.63 eV (16%)"}, "vibrations": "calculated", "log10_prefactor_per_second_at_250_C": 13.0, "notes_on_the_results": {"doubts": ["An approximate top stands in for its transition state, so its rate is rough.", "On its path the molecule comes near its periodic image, so the values include that contact."]}}, "log10_rate_of_the_fastest_reaction_per_site_per_second": {"r²SCAN+rVV10": [4.2, 4.1, 4.1], "rev-vdW-DF2": [4.2, 4.1, 4.1], "optB88-vdW": [4.2, 4.1, 4.1], "spread": [0.0, 0.0, 0.0]}, "other_reactions": [{"equation": "Ru(EtCp)₂ → Ru(EtCp)* + EtCp*", "no_result": "DFT followed it, but its top, its product or its rate was unsound, so its values are left out. As calculated it wasn't clearly faster than those that are given, though it might be."}], "notes_on_the_results": {"doubts": ["The bound molecule comes within 2.3 Å of its periodic image, so its energy includes that contact.", "The bound molecule has a bond far longer than in the gas (Ru–C, by 114%), so it's only loosely called whole. Its binding, and the barriers that count from it, are those of a molecule that has already opened or partly come apart."]}}, "fluorinated Al₂O₃": {"cell": "1.11 nm², 103 atoms before the gas, 1×1 k-points and 570 eV", "whole_molecule": {"held_by": "1 bond between its C and the face's Al", "shortest_distances_Å": {"its C to the face's Al": 2.38}, "bader_charge_of_the_bound_molecule_e": 0.06, "binding_energy_eV": {"r²SCAN+rVV10": -1.27, "rev-vdW-DF2": -1.14, "optB88-vdW": -1.41, "HSE06-D3(BJ)": -1.38, "ωB97M-V": -1.31, "spread": "0.27 eV (21%)"}, "vibrations": "calculated", "desorption": {"log10_prefactor_per_second_at_250_C": 17.6, "log10_rate_constant_per_second": {"r²SCAN+rVV10": [3.9, 6.6, 8.3], "rev-vdW-DF2": [5.4, 7.7, 9.3], "optB88-vdW": [2.2, 5.2, 7.2], "HSE06-D3(BJ)": [2.6, 5.5, 7.4], "ωB97M-V": [3.4, 6.1, 8.0], "spread": [3.2, 2.5, 2.1]}}}, "fastest_reaction_by_r²SCAN+rVV10_at_250_C": {"equation": "Ru(EtCp)₂ → Ru(EtCp)* + EtCp*", "doubts": ["Some of these results are doubtful; see the notes after them."], "sort": "scission of its Ru–EtCp bond", "lengths_at_its_top_Å": {"Ru–C, parting": 4.16, "Ru–F, forming": 2.7, "C–Al, forming": 2.03}, "bader_charge_of_the_gas's_atoms_at_its_end_e": 0.06, "barrier_eV": {"r²SCAN+rVV10": 3.51, "rev-vdW-DF2": 3.51, "optB88-vdW": 3.24, "HSE06-D3(BJ)": 3.54, "ωB97M-V": 3.49, "spread": "0.30 eV (9%)"}, "reaction_energy_eV": {"r²SCAN+rVV10": 1.83, "rev-vdW-DF2": 2.03, "optB88-vdW": 1.55, "HSE06-D3(BJ)": 1.75, "ωB97M-V": 1.73, "spread": "0.48 eV (26%)"}, "vibrations": "calculated and estimated", "log10_prefactor_per_second_at_250_C": 12.9, "notes_on_the_results": {"doubts": ["By r²SCAN+rVV10 at 250 °C its product mostly falls back, so its rate rests on the assumed further step, and would be higher if that is quicker.", "Its top has no imaginary vibration among the atoms that were moved, so it's very flat, or needs more of the face to move.", "Its saddle is very loose, or another motion's.", "On its path the molecule comes near its periodic image, so the values include that contact."]}}, "log10_rate_of_the_fastest_reaction_per_site_per_second": {"r²SCAN+rVV10": [-37.4, -32.6, -29.6], "rev-vdW-DF2": [-39.4, -34.6, -31.2], "optB88-vdW": [-35.6, -29.9, -27.3], "HSE06-D3(BJ)": [-37.7, -31.9, -29.0], "ωB97M-V": [-36.7, -31.6, -28.8], "spread": [3.8, 4.7, 3.9]}}}, "inhibitor_on_the_clean_surfaces": {"Ru(0001)": {"cell": "1.01 nm², 64 atoms before the gas, 3×3 k-points and 510 eV", "whole_molecule": {"held_by": "1 bond between its N and the face's Ru", "shortest_distances_Å": {"its N to the face's Ru": 2.35}, "its_most_stretched_bond": "Si–N, by 5%", "bader_charge_of_the_bound_molecule_e": 0.03, "binding_energy_eV": {"r²SCAN+rVV10": -1.45, "rev-vdW-DF2": -1.1, "optB88-vdW": -1.15, "spread": "0.35 eV (24%)"}, "vibrations": "calculated", "desorption": {"log10_prefactor_per_second_at_250_C": 18.7, "log10_rate_constant_per_second": {"r²SCAN+rVV10": [1.7, 5.0, 7.2], "rev-vdW-DF2": [5.9, 8.4, 10.0], "optB88-vdW": [5.3, 7.9, 9.6], "spread": [4.2, 3.4, 2.8]}}}, "fastest_reaction_by_r²SCAN+rVV10_at_250_C": {"equation": "SiMe₃(NMe₂) → C₅H₁₄NSi* + H*, by C–H scission", "doubts": ["Some of these results are doubtful; see the notes after them."], "sort": "scission of one of its C–H bonds", "lengths_at_its_top_Å": {"C–H, parting": 1.45}, "bader_charge_of_the_gas's_atoms_at_its_end_e": -0.6, "barrier_eV": {"r²SCAN+rVV10": 0.3, "rev-vdW-DF2": 0.34, "optB88-vdW": 0.47, "spread": "0.17 eV (57%)"}, "top_eV": {"r²SCAN+rVV10": -1.16, "rev-vdW-DF2": -0.77, "optB88-vdW": -0.69, "spread": "0.47 eV (41%)"}, "reaction_energy_eV": {"r²SCAN+rVV10": -2.25, "rev-vdW-DF2": -1.81, "optB88-vdW": -1.68, "spread": "0.57 eV (25%)"}, "vibrations": "calculated", "log10_prefactor_per_second_at_250_C": 12.0, "notes_on_the_results": {"doubts": ["Its reaction energy is that of a lower form of the product, to which no way was calculated."]}}, "log10_rate_of_the_fastest_reaction_per_site_per_second": {"r²SCAN+rVV10": [5.4, 5.3, 5.3], "rev-vdW-DF2": [5.4, 5.3, 5.1], "optB88-vdW": [5.4, 5.2, 4.7], "spread": [0.0, 0.1, 0.6]}, "other_reactions": [{"equation": "SiMe₃(NMe₂) → SiMe₃* + NMe₂*", "doubts": ["Some of these results are doubtful; see the notes after them."], "r²SCAN+rVV10": {"reaction_energy_eV": -2.14}, "notes_on_the_results": {"doubts": ["No path was found.", "On its path the molecule comes near its periodic image, so the values include that contact.", "Its reaction energy is that of a lower form of the product, to which no way was calculated."]}}]}, "fluorinated Al₂O₃": {"cell": "1.11 nm², 103 atoms before the gas, 1×1 k-points and 570 eV", "whole_molecule": {"held_by": "1 bond between its N and the face's Al", "shortest_distances_Å": {"its N to the face's Al": 2.02}, "its_most_stretched_bond": "Si–N, by 7%", "bader_charge_of_the_bound_molecule_e": 0.07, "binding_energy_eV": {"r²SCAN+rVV10": -1.91, "rev-vdW-DF2": -1.76, "optB88-vdW": -2.03, "HSE06-D3(BJ)": -1.92, "ωB97M-V": -2.0, "spread": "0.27 eV (14%)"}, "vibrations": "calculated", "desorption": {"log10_prefactor_per_second_at_250_C": 19.8, "log10_rate_constant_per_second": {"r²SCAN+rVV10": [-1.0, 3.0, 5.7], "rev-vdW-DF2": [0.7, 4.4, 6.8], "optB88-vdW": [-2.5, 1.8, 4.7], "HSE06-D3(BJ)": [-1.1, 2.9, 5.6], "ωB97M-V": [-2.1, 2.1, 4.9], "spread": [3.2, 2.6, 2.1]}}}, "fastest_reaction_by_r²SCAN+rVV10_at_250_C": {"equation": "F* + SiMe₃(NMe₂) → NMe₂* + SiMe₃F", "sort": "a swap of its NMe₂ for the face's F", "lengths_at_its_top_Å": {"Si–N, parting": 2.51, "Si–F, forming": 1.86, "N–Al, forming": 1.85}, "barrier_eV": {"r²SCAN+rVV10": 1.89, "rev-vdW-DF2": 1.8, "optB88-vdW": 1.82, "HSE06-D3(BJ)": 1.88, "ωB97M-V": 1.95, "spread": "0.15 eV (8%)"}, "top_eV": {"r²SCAN+rVV10": -0.02, "rev-vdW-DF2": 0.03, "optB88-vdW": -0.21, "HSE06-D3(BJ)": -0.03, "ωB97M-V": -0.05, "spread": "0.24 eV"}, "reaction_energy_with_the_by_product_in_the_gas_eV": {"r²SCAN+rVV10": 0.61, "rev-vdW-DF2": 0.54, "optB88-vdW": 0.5, "HSE06-D3(BJ)": 0.57, "ωB97M-V": 0.59, "spread": "0.11 eV (18%)"}, "desorption_barrier_of_the_by_product_eV": {"r²SCAN+rVV10": 0.98, "rev-vdW-DF2": 0.84, "optB88-vdW": 1.08, "HSE06-D3(BJ)": 1.02, "ωB97M-V": 1.02, "spread": "0.24 eV (24%)"}, "vibrations": "calculated", "log10_prefactor_per_second_at_250_C": 13.3}, "log10_rate_of_the_fastest_reaction_per_site_per_second": {"r²SCAN+rVV10": [-9.5, -4.7, -2.3], "rev-vdW-DF2": [-7.8, -3.8, -2.5], "optB88-vdW": [-9.6, -4.3, -1.3], "HSE06-D3(BJ)": [-9.3, -4.6, -2.2], "ωB97M-V": [-10.4, -5.3, -2.4], "spread": [2.6, 1.5, 1.2]}, "other_reactions": [{"equation": "SiMe₃(NMe₂) → SiMe₃* + NMe₂*", "doubts": ["Some of these results are doubtful; see the notes after them."], "r²SCAN+rVV10": {"reaction_energy_eV": -0.9}, "notes_on_the_results": {"doubts": ["At 250 °C its product mostly falls back.", "Its product is a neutral SiC₃H₉F with no bond to the face, which could desorb. That wasn't calculated, so its rate isn't that of anything's staying, and leaves out any escape before that product falls back."]}}]}}, "inhibitor_layers": {"Ru(0001)": {"form": "a layer of SiC₅H₁₄N from SiMe₃(NMe₂), held by C–Ru and N–Ru bonds (SiMe₃(NMe₂) → SiC₅H₁₄N* + ½ H₂)", "molecules_in_the_cell": 3, "molecules_per_nm2": 1.9, "height_Å": 5.4, "bonds_to_the_face": {"C–Ru": {"for_each_molecule": 3.0, "mean_Å": 2.33}, "N–Ru": {"for_each_molecule": 1.0, "mean_Å": 2.34}}, "share_of_the_face_hidden_from_above": 0.8, "widest_opening_from_above_Å": 1.8, "widest_opening_with_one_missing_Å": 7.6, "energy_of_adding_the_first_eV": {"r²SCAN+rVV10": -1.65, "rev-vdW-DF2": -1.35, "optB88-vdW": -1.29, "spread": "0.36 eV (22%)"}, "loss_by_heat": {"equation": "C₅H₁₄NSi* → CH₂* + C₄H₁₂NSi*", "doubts": ["Only the scission of one of each molecule's Si–C bonds was searched. Its other bonds may part far sooner.", "Some of these results are doubtful; see the notes after them."], "top_eV": {"r²SCAN+rVV10": 0.25, "rev-vdW-DF2": 0.23, "optB88-vdW": 0.3, "spread": "0.07 eV (28%)"}, "reaction_energy_eV": {"r²SCAN+rVV10": -0.73, "rev-vdW-DF2": -0.68, "optB88-vdW": -0.59, "spread": "0.14 eV (19%)"}, "vibrations": "calculated and estimated", "log10_rate_of_crossing_its_top_per_molecule_per_second": {"r²SCAN+rVV10": [10.1, 10.6, 11.0], "rev-vdW-DF2": [10.3, 10.8, 11.1], "optB88-vdW": [9.4, 10.1, 10.5], "spread": [0.9, 0.7, 0.6]}, "notes_on_the_results": {"doubts": ["By r²SCAN+rVV10 at 250 °C its product mostly falls back, so its rate of crossing is an upper limit on its decomposing by this path.", "Another proposed path, which might be lower, came to nothing in DFT.", "In C₅H₁₄NSi* → CH₂* + C₄H₁₂NSi* nothing was followed to the gas. Its products were reached by no joined path, and may still lie far above their lowest places. So the molecule may decompose nearly as fast as it crosses that top.", "Its reaction energy is that of a lower form of the product, to which no way was calculated."]}}, "loss_by_H₂": {"equation": "C₅H₁₄NSi* + H₂ → SiMe₃(NMe₂) + H*", "doubts": ["Some of these results are doubtful; see the notes after them."], "top_eV": {"r²SCAN+rVV10": -0.13, "rev-vdW-DF2": 0.01, "optB88-vdW": 0.06, "spread": "0.19 eV (146%)"}, "reaction_energy_with_the_by_product_in_the_gas_eV": {"r²SCAN+rVV10": 0.61, "rev-vdW-DF2": 0.45, "optB88-vdW": 0.54, "spread": "0.16 eV (26%)"}, "vibrations": "calculated", "log10_rate_per_molecule_per_second": {"r²SCAN+rVV10": [-1.6, 2.5, 4.5], "rev-vdW-DF2": [1.6, 3.6, 3.9], "optB88-vdW": [2.0, 3.4, 3.5], "spread": [3.6, 1.1, 1.0]}, "notes_on_the_results": {"doubts": ["Its path passes through a minimum at -1.14 eV in r²SCAN+rVV10, and its rate includes the wait there, with another state's vibrations standing in for that minimum's.", "This is of H₂'s binding. The face has rearranged under the bound molecule, in that 2 of its Ru–C and 1 of its Ru–H bonds parted. The binding includes that, and no barrier to it was searched for.", "This is of H₂'s binding. The bound molecule has a bond far longer than in the gas (H–H, by 31%), so it's only loosely called whole.", "The layer is crowded, in that its weakest molecule gains 0.4 eV less than a lone one in r²SCAN+rVV10. Any one molecule's loss can relieve that, so a fast loss may only thin the layer."]}}}, "fluorinated Al₂O₃": {"form": "a layer of whole SiMe₃(NMe₂) molecules (SiMe₃(NMe₂) → SiMe₃(NMe₂)*)", "doubts": ["Some of these results are doubtful; see the notes after them."], "molecules_in_the_cell": 1, "molecules_per_nm2": 0.9, "height_Å": 4.0, "bonds_to_the_face": {"N–Al": {"for_each_molecule": 1.0, "mean_Å": 2.02}}, "share_of_the_face_hidden_from_above": 0.39, "widest_opening_from_above_Å": 6.6, "energy_of_adding_the_first_eV": {"r²SCAN+rVV10": -1.9, "rev-vdW-DF2": -1.76, "optB88-vdW": -2.03, "HSE06-D3(BJ)": -1.92, "ωB97M-V": -2.0, "spread": "0.27 eV (14%)"}, "notes_on_the_results": {"doubts": ["The layer that we call full hides 39% of the face, not counting the face's own groups, and has an opening 6.6 Å wide. One more molecule can be added, and only our criterion on its energy stops the layer there."]}}}, "precursor_on_a_full_layer": {"Ru(0001)": {"note": "These take the layer as given, though r²SCAN+rVV10 doesn't show it to stay at 150 or 250 or 350 °C.", "cell": "1.57 nm², with 163 atoms in the slab and its layer, 2×2 k-points and a cutoff of 510 eV", "not_searched": ["The clean face's reaction Ru(EtCp)₂ → Ru(EtCp)* + EtCp* wasn't searched here."], "whole_molecule": {"held_by": "no bond or hydrogen bond, going by distances", "shortest_distances_Å": {"its H to an inhibitor's H": 2.06}, "height_of_its_Ru_above_the_undisturbed_layer's_highest_heavy_atom_Å": 2.9, "bader_charge_of_the_bound_molecule_e": -0.01, "binding_energy_eV": {"r²SCAN+rVV10": -0.63, "rev-vdW-DF2": -0.56, "optB88-vdW": -0.82, "spread": "0.26 eV (41%)"}, "vibrations": "estimated", "desorption": {"log10_rate_constant_per_second": {"r²SCAN+rVV10": [12.0, "at once", "at once"], "rev-vdW-DF2": [12.8, "at once", "at once"], "optB88-vdW": [9.8, 11.4, 12.5], "spread": [3.0, null, null]}}}, "fastest_reaction_by_r²SCAN+rVV10_at_250_C": {"equation": "Ru(EtCp)₂ → C₁₄H₁₇Ru* + H*, by C–H scission", "doubts": ["Some of these results are doubtful; see the notes after them."], "sort": "scission of one of its C–H bonds", "lengths_at_its_top_Å": {"C–H, parting": 1.51}, "barrier_eV": {"r²SCAN+rVV10": 0.75, "rev-vdW-DF2": 0.95, "optB88-vdW": 0.91, "spread": "0.20 eV (27%)"}, "reaction_energy_eV": {"r²SCAN+rVV10": -0.47, "rev-vdW-DF2": -0.14, "optB88-vdW": -0.47, "spread": "0.33 eV (70%)"}, "vibrations": "estimated", "log10_prefactor_per_second_at_250_C": 12.6, "notes_on_the_results": {"doubts": ["By r²SCAN+rVV10 at 250 °C its H could return within a second, so its rate holds only if that H is carried off.", "The search moved inhibitors by up to 2.6 Å across the face, and the energies include that. No barrier to those moves was calculated, so the layer may block more than this shows."]}}, "log10_rate_of_the_fastest_reaction_per_site_per_second": {"r²SCAN+rVV10": [-1.5, -1.6, -1.6], "rev-vdW-DF2": [-4.8, -4.3, -3.8], "optB88-vdW": [-1.3, -1.4, -1.4], "spread": [3.5, 2.9, 2.4]}}, "fluorinated Al₂O₃": {"note": "These take the layer as given, though r²SCAN+rVV10 doesn't show it to stay at 250 or 350 °C.", "cell": "1.11 nm², with 125 atoms in the slab and its layer, 1×1 k-points and a cutoff of 570 eV", "doubts": ["Some of these results are doubtful; see the notes after them."], "whole_molecule": {"held_by": "no bond or hydrogen bond, going by distances", "shortest_distances_Å": {"its H to the face's F": 2.26}, "height_of_its_Ru_above_the_undisturbed_layer's_highest_heavy_atom_Å": -1.1, "bader_charge_of_the_bound_molecule_e": 0.03, "binding_energy_eV": {"r²SCAN+rVV10": -1.04, "rev-vdW-DF2": -0.99, "optB88-vdW": -1.42, "HSE06-D3(BJ)": -1.17, "spread": "0.43 eV (41%)"}, "vibrations": "estimated", "desorption": {"log10_prefactor_per_second_at_250_C": 18.2, "log10_rate_constant_per_second": {"r²SCAN+rVV10": [7.1, 9.3, 10.7], "rev-vdW-DF2": [7.8, 9.8, 11.2], "optB88-vdW": [2.6, 5.6, 7.6], "HSE06-D3(BJ)": [5.6, 8.0, 9.6], "spread": [5.2, 4.2, 3.6]}}}, "reactions": "No attack on the inhibitor was searched, since none of the usual sorts suits it and this precursor. The products of scission of its Ru–EtCp bond didn't keep their bonds as DFT relaxed them.", "notes_on_the_results": {"doubts": ["The bound precursor comes within 2.7 Å of its periodic image, so its energy includes that contact."]}}}, "precursor_on_a_layer_with_one_molecule_missing": {"Ru(0001)": {"note": "These take the layer as given, though r²SCAN+rVV10 doesn't show it to stay at 150 or 250 or 350 °C.", "cell": "1.57 nm², with 142 atoms in the slab and its layer, 2×2 k-points and a cutoff of 510 eV", "not_searched": ["No further reaction was searched, since in the learned potential the precursor reacts freely with the face itself."], "whole_molecule": {"held_by": "bonding of its Ru to the face's Ru, bonding of its H to the face's Ru and bonding of its C to the face's Ru", "shortest_distances_Å": {"its H to the face's Ru": 1.79, "its Ru to the face's Ru": 2.47}, "height_of_its_Ru_above_the_undisturbed_layer's_highest_heavy_atom_Å": -2.6, "bader_charge_of_the_bound_molecule_e": -0.33, "binding_energy_eV": {"r²SCAN+rVV10": -0.91, "rev-vdW-DF2": -0.58, "optB88-vdW": -0.83, "spread": "0.33 eV (36%)"}, "vibrations": "estimated", "desorption": {"log10_prefactor_per_second_at_250_C": 18.0, "log10_rate_constant_per_second": {"r²SCAN+rVV10": [6.7, 8.9, 10.3], "rev-vdW-DF2": [10.6, 12.0, 13.0], "optB88-vdW": [7.6, 9.6, 10.9], "spread": [3.9, 3.1, 2.7]}}}, "fastest_reaction_by_r²SCAN+rVV10_at_250_C": {"equation": "Ru(EtCp)₂ → C₁₄H₁₇Ru* + H*, by C–H scission", "doubts": ["Some of these results are doubtful; see the notes after them."], "sort": "scission of one of its C–H bonds", "lengths_at_its_top_Å": {"C–H, parting": 1.4}, "barrier_eV": "Its top lies below the bound state that is given.", "top_eV": {"r²SCAN+rVV10": -1.06, "rev-vdW-DF2": -0.71, "optB88-vdW": -0.91, "spread": "0.35 eV (33%)"}, "reaction_energy_eV": {"r²SCAN+rVV10": -1.36, "rev-vdW-DF2": -0.99, "optB88-vdW": -1.31, "spread": "0.37 eV (27%)"}, "vibrations": "estimated", "notes_on_the_results": {"doubts": ["By r²SCAN+rVV10 at 250 °C its H could return within a second, so its rate holds only if that H is carried off.", "Its saddle wasn't followed down to the reactants and the products."]}}, "log10_rate_of_the_fastest_reaction_per_site_per_second": {"r²SCAN+rVV10": [4.2, 4.1, 4.1], "rev-vdW-DF2": [4.2, 4.1, 4.1], "optB88-vdW": [4.2, 4.1, 4.1], "spread": [0.0, 0.0, 0.0]}}, "fluorinated Al₂O₃": "The cell holds one molecule, so this is the clean surface."}, "comparison": {"about": "These are calculated steps on ideal slabs, and no forecast of whether or where a film grows, even where the methods agree. A rule that we built on such steps called 22 of 50 published cases of selective deposition rightly (44%), where always saying “no selectivity” gets 25. What follows comes from the same states as the rates above. The precursor's uptake is how often an empty site gains it for at least a second. Where the bound molecule stays that long, every collision is assumed to count, less any that a calculated saddle before that state turns back. Otherwise it's the collisions times the chance of its likeliest reaction that leaves its central atom there. It has a range where a product can fall back or carry that atom off, or where the whole molecule, if it ignored its neighbours, would fill most sites but leaves within a second, as the further step that uses that state up takes a second or no time. Where r²SCAN+rVV10 has a by-product leave within that second, its calculated exit is the further step, and gives no range. By our own criterion the inhibitor stays where a lone molecule takes the layer's form within 100 s at 100 Pa, and then can't return to the gas within a second. A form that loses an H to a metal, or an acidic one to a bare metallic nitride's N or a metal's adsorbed O (whose hop to the metal is assumed), stays instead unless it's over 0.2 eV uphill in free energy, with that H adsorbed or gone as H₂ at 0.1 Pa, and always where we lack the H's energy. The layer is then taken to be complete, unless heat removes one of its molecules, or takes one over the top of a scission on a metal (other than a β hydrogen's), within a second, which may only thin it, and the precursor then has no rate. Nor has it where a form that wouldn't last crosses such a top, or loses one of two fragments other than H, sooner than it returns to the gas. Otherwise, where no form stays the surface is taken to be clean, though a few molecules may still break there, and where only another form does, whose layer wasn't calculated, the precursor has no rate. A layer is full by our own cut-off on what a further molecule gains, and a missing molecule's site is as it was before the inhibitor came. Further bonds, cross-links and reactions of a molecule's leftover ligands are left out, and only a few sorts of loss were searched. A form that has given off a by-product is assumed not to return, though on a hydroxylated oxide it might, by taking a neighbouring OH's proton.", "the_inhibitor's_fate": {"Ru(0001)": {"note": "These leave out a possible way of decomposing, which wasn't searched.", "r²SCAN+rVV10": ["thins or decomposes", "thins or decomposes", "thins or decomposes"], "rev-vdW-DF2": ["thins or decomposes", "thins or decomposes", "thins or decomposes"], "optB88-vdW": ["thins or decomposes", "thins or decomposes", "thins or decomposes"]}, "fluorinated Al₂O₃": {"r²SCAN+rVV10": ["stays", "reacts too slowly to stay", "reacts too slowly to stay"], "rev-vdW-DF2": ["reacts too slowly to stay", "reacts too slowly to stay", "reacts too slowly to stay"], "optB88-vdW": ["stays", "reacts too slowly to stay", "stays in another form"], "HSE06-D3(BJ)": ["stays", "reacts too slowly to stay", "reacts too slowly to stay"], "ωB97M-V": ["stays", "reacts too slowly to stay", "reacts too slowly to stay"]}}, "log10_of_the_precursor's_uptake_on_Ru(0001)_over_that_on_fluorinated Al₂O₃": {"without the inhibitor": {"r²SCAN+rVV10": ["0.0 to 41.1", "28.0 to 36.7", "24.3 to 33.7"], "rev-vdW-DF2": ["35.0 to 43.6", "29.3 to 38.7", "25.3 to 35.3"], "optB88-vdW": ["0.0 to 37.8", "24.1 to 34.0", "21.0 to 31.4"], "spread": [35.0, 5.2, 4.3]}}, "at_250_C": {"the inhibitor": "By r²SCAN+rVV10, on Ru(0001) the inhibitor thins or decomposes, and on fluorinated Al₂O₃ it reacts too slowly to stay. On Ru(0001) heat breaks up a better-held molecule of the layer in very roughly 10^-11 s (C₅H₁₄NSi* → CH₂* + C₄H₁₂NSi*, -0.7 eV), though its fragments may rejoin. What that leaves can differ from the calculated gap. On Ru(0001) H₂ removes a better-held molecule of the layer in about 10^-3 s (C₅H₁₄NSi* + H₂ → SiMe₃(NMe₂) + H*, +0.6 eV), which may only thin it, as it's crowded. What that leaves can differ from the calculated gap. On fluorinated Al₂O₃ the inhibitor would react in about 10^4.7 s, so a longer dose or a slightly lower barrier would leave some of it.", "without the inhibitor": "By r²SCAN+rVV10, on Ru(0001) the precursor binds by 3.2 eV and stays, and is assumed to be taken up at every collision, which is an upper limit, as any barrier on its way in is left out. On Ru(0001) its bound state already has a bond far longer than in the gas, and so is partly reacted. On fluorinated Al₂O₃ the precursor is taken up by reacting (Ru(EtCp)₂ → Ru(EtCp)* + EtCp*), at under 10^-10 s⁻¹. On fluorinated Al₂O₃ that reaction may have an easier way than the one that is given, so the rate may be too low. Its calculated uptake is at least tenfold faster on Ru(0001) by all 3 methods."}}}